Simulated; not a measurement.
{"formula": "C4H6O7Sr", "space_group": "P2_1", "property": "piezoelectric response", "method": {"name": "r²SCAN+rVV10, from the Berry phases and stresses of strained cells, the Born charges and the vibrations at Γ, at 0 K, with the response to a field in r²SCAN", "program": "dft", "known_error": "In our tests of r²SCAN on three crystals like wurtzite, d₃₃ was 2 to 20% from the measured one, and a soft crystal's coefficients, or those whose electrons' and atoms' parts largely cancel, can be much further off."}, "notes": ["The H nuclei's zero-point motion is left out, and can change the response greatly where a hydrogen bond is short or a group of atoms turns easily.", "The coefficients are the independent ones of one domain, in Voigt's notation, with x along a and y in the plane of a and b. e is for a held strain, and d for a free crystal. Both change sign in the inverted crystal.", "The remaining notes are on the crystal's structure and ground state.", "The gap in r²SCAN+rVV10 is typically 20 to 30% too narrow, by our tests."], "caution": "Some of these results are doubtful; see the notes after them.", "structure": {"cell": {"a": 6.537, "b": 7.041, "c": 7.748, "beta": 98.17}, "sites": [["Sr", "2a", 0.1062, -0.0011, 0.105], ["H", "2a", 0.0925, 0.1452, 0.4608], ["H", "2a", 0.2144, 0.7451, 0.5362], ["H", "2a", 0.3578, 0.1602, 0.8221], ["H", "2a", 0.3786, 0.2106, 0.4096], ["H", "2a", 0.438, 0.5292, 0.4045], ["H", "2a", 0.5049, 0.0348, 0.9515], ["C", "2a", 0.1465, 0.4929, 0.2514], ["C", "2a", 0.2066, 0.5937, 0.5674], ["C", "2a", 0.2865, 0.4753, 0.4263], ["C", "2a", 0.3512, 0.5556, 0.7373], ["O", "2a", 0.0011, 0.5399, 0.5819], ["O", "2a", 0.0781, 0.344, 0.1744], ["O", "2a", 0.1106, 0.6571, 0.1895], ["O", "2a", 0.2788, 0.4987, 0.8693], ["O", "2a", 0.3043, 0.2867, 0.49], ["O", "2a", 0.3698, 0.0371, 0.8778], ["O", "2a", 0.4583, 0.0803, 0.2676]], "relaxed_in": "r²SCAN+rVV10", "starting_structure": "a measured one from the Crystallography Open Database"}, "values": {"largest_longitudinal_e_C_per_m2": null, "largest_longitudinal_d_pC_per_N": null, "largest_shear_d_pC_per_N": null, "size_of_hydrostatic_d_pC_per_N": null, "largest_longitudinal_g_mV_m_per_N": null, "largest_thickness_coupling_k2_percent": null, "largest_shear_thickness_coupling_k2_percent": null, "largest_clamped_film_e31f_C_per_m2": null, "largest_harvesting_figure_GPa": null, "e_C_per_m2": null, "d_pC_per_N": null}, "ground_state": {"method": "r²SCAN+rVV10", "program": "dft", "energy_above_hull_meV_per_atom": 120, "magnetic_order": "none"}, "notes_on_the_results": {"notes": ["The numbers that follow are only as calculated, and are too unsure to count as results. A small error in the forces would change the coefficients e by more than a quarter, mostly through the vibration at 53 cm⁻¹. That vibration's kinetic energy is 68% O and 16% Sr.", "Piezoelectric stress coefficients, with x along a and y in the plane of a and b: e₁₄ = 0.04, e₁₆ = −0.16, e₂₁ = −0.01, e₂₂ = −0.07, e₂₃ = 0.29, e₂₅ = −0.02, e₃₄ = −0.18 and e₃₆ = 0.01 C/m². Strain coefficients, for a free crystal, as calculated but too unsure to count: d₁₄ = 6.1, d₁₆ = −16.7, d₂₁ = −1.9, d₂₂ = −0.7, d₂₃ = 6.2, d₂₅ = −2.8, d₃₄ = −13.9 and d₃₆ = 5.2 pC/N.", "Elastic constants, with the atoms free and no field: C₁₁ = 67.5, C₁₂ = 14.6, C₁₃ = 19.7, C₂₂ = 63.4, C₂₃ = 0.7, C₃₃ = 57.2, C₄₄ = 14.4, C₅₅ = 24.6, C₆₆ = 10.3, C₁₅ = −1.6, C₂₅ = 0.5, C₃₅ = 7.6 and C₄₆ = 2.8 GPa.", "The longitudinal e is largest in size along (x, y, z) = (−0.75, 0.65, 0.11), at −0.14 C/m². Of that, −0.04 comes from the electrons with the atoms held, and −0.10 from the atoms' shifts, to which the vibration at 62 cm⁻¹ (46% O, 36% Sr and 14% C, by kinetic energy) gives −0.06.", "A plate's most nearly longitudinal thickness vibration has a coupling k² of up to 0.8%, with the plate's normal along (x, y, z) = (−0.69, 0.71, 0.13). Along it, the static permittivity with the cell held is 5.2, and the stiffness against stretching is 49 GPa. A shear thickness vibration's k² is too unsure to count as a result, since a small error in the forces would change it by more than a quarter.", "A clamped film's transverse coefficient e₃₁,f is too unsure to count as a result, since a small error in the forces would change it by more than a quarter.", "The strain coefficients d are too unsure to count one by one, since together they would change by more than a quarter with C₁₁, C₂₂, … C₆₆ each 1 GPa stiffer and the vibrations stiffer by their likely error. Most of that change comes from the vibrations, the lowest of which is at 53 cm⁻¹. So stiffened, the largest longitudinal d would be 5.5 pC/N and the largest shear coefficient would be 14.1 pC/N. A plate's largest voltage coefficient g is less sensitive, and is 159 mV m/N in size, with the field along (x, y, z) = (−0.79, 0.58, 0.18). The hydrostatic coefficient is too unsure to count as a result, since a small error in the forces would change it by more than a quarter. For a field along the polar axis, in whichever sense gives the larger result, the least of the three principal strain coefficients is −2.1 pC/N.", "Those oversensitive figures came out as follows: the shear k² 7.9%, e₃₁,f 0.30 C/m², e₃₁,f²/ε 1.9 GPa, the largest longitudinal d 7.9 pC/N, the largest shear coefficient 21.1 pC/N and the hydrostatic coefficient 3.6 pC/N.", "The remaining notes are on the crystal's structure and ground state.", "Learned potentials relaxed some other structures of this formula and put them higher, and DFT didn't calculate them, so one may still be lower."]}, "run_times": {"this_property": ["r²SCAN+rVV10 finite-difference Γ-point phonons with their ground state (36 atoms, 36 k-points): 6.4 min on 16 vCPUs (AMD EPYC).", "r²SCAN DFPT permittivity and Born charges with their ground state (36 atoms, 36 k-points, further k-points of its own for the field's response): 44 s on 4 vCPUs (Intel Xeon Platinum 8488C).", "r²SCAN+rVV10 single point with Berry-phase polarisation, 9 runs (36 atoms, 4×4×4 k-mesh): 10 to 23 s each on 16 vCPUs, summing to 2.6 min.", "Together these used 2.5 vCPU-hours."]}}